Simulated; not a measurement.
{"formula": "MnRhSe2", "space_group": "Pmm2", "property": "band gap", "method": {"name": "HSE06, without phonons or spin–orbit coupling", "program": "dft", "known_error": "In our tests HSE06 left no gap in two magnets that are measured to have one of about 1 eV or more."}, "notes": ["The calculation keeps the crystal's symmetry, so it could miss a gap that needs orbitals or charges to order, or atoms to pair.", "The remaining notes are on the crystal's structure and ground state.", "Without a U, r²SCAN+rVV10 can turn an insulating sulfide or selenide with moments into a metal, as r²SCAN did GaV₄S₈ in our tests, though most such metals had no gap in HSE06 either.", "r²SCAN+rVV10 can give a metal moments that are too large, or that the real one lacks, and can choose the wrong order."], "values": {"band_gap_eV": 0.0}, "structure": {"cell": {"a": 3.805, "b": 3.963, "c": 5.451}, "sites": [["Mn", "1a", 0, 0, 0], ["Rh", "1d", 0.5, 0.5, 0.0181], ["Se", "1b", 0, 0.5, 0.7356], ["Se", "1c", 0.5, 0, 0.2898]], "relaxed_in": "r²SCAN+rVV10", "starting_structure": "a calculated one from the Alexandria database"}, "ground_state": {"method": "r²SCAN+rVV10", "program": "dft", "energy_above_hull_meV_per_atom": 244, "band_gap_eV": 0.0, "magnetic_order": "antiferromagnetic"}, "notes_on_the_results": {"notes": ["The remaining notes are on the crystal's structure and ground state.", "The crystal's relaxation began in space group Pm with 4 atoms in the primitive cell, and ended within 0.03 Å of the higher symmetry of space group Pmm2."]}, "run_times": {"this_property": ["HSE06 single point with band energies, 2 runs (8 atoms, 108 k-points, bands at 13 k-points, spin-polarised): 88 s to 1.8 min each on 16 vCPUs (AMD EPYC).", "PBEsol+U single point, 2 runs (8 atoms, 18 k-points, spin-polarised): 8 to 11 s each on 4 vCPUs (AMD EPYC).", "PBEsol+U search for the lowest filling of the orbitals (8 atoms, 18 k-points, spin-polarised, light settings): 43 s on 4 vCPUs (AMD EPYC).", "Together these used 56 vCPU-minutes."]}}